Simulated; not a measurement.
{"formula": "C12H15BN2", "space_group": "P2_1/m", "property": "band gap under pressure", "method": {"name": "r²SCAN+rVV10, from cells of slightly less and more volume with the shape and atoms relaxed, at 0 K", "program": "dft", "known_error": "In our tests of r²SCAN on nine mostly stiff crystals without moments, the gap's dE/d ln V was on average 1.0 eV from the measured one and its dE/dP 7 meV per GPa, though a soft crystal's error per GPa can be many times that."}, "notes": ["Its molecules, chains or layers are only weakly bound to one another, so the modulus, and any slope per GPa, is rough.", "The remaining notes are on the crystal's structure and ground state.", "In a crystal of molecules, the gap in r²SCAN+rVV10 was typically 35 to 45% narrower than by G₀W₀ in our tests."], "caution": "Some of these results are doubtful; see the notes after them.", "structure": {"cell": {"a": 8.524, "b": 6.852, "c": 9.196, "beta": 98.68}, "sites": [["C", "2e", 0.0058, 0.25, 0.2218], ["C", "2e", 0.0528, 0.25, 0.375], ["C", "2e", 0.2114, 0.25, 0.436], ["C", "2e", 0.274, 0.25, 0.1932], ["C", "2e", 0.326, 0.25, 0.3432], ["C", "2e", 0.613, 0.25, 0.7405], ["C", "2e", 0.6343, 0.25, 0.8923], ["C", "2e", 0.7445, 0.25, 0.6666], ["C", "2e", 0.7863, 0.25, 0.9751], ["C", "2e", 0.8928, 0.25, 0.7491], ["C", "4f", 0.2683, 0.5557, 0.7908], ["H", "2e", 0.0206, 0.25, 0.9651], ["H", "2e", 0.2454, 0.25, 0.5545], ["H", "2e", 0.3582, 0.25, 0.1154], ["H", "2e", 0.452, 0.25, 0.3846], ["H", "2e", 0.494, 0.25, 0.6792], ["H", "2e", 0.5321, 0.25, 0.9494], ["H", "2e", 0.7315, 0.25, 0.5478], ["H", "2e", 1.0019, 0.25, 0.7024], ["H", "2e", 0.9619, 0.25, 0.4458], ["H", "4f", 0.2255, 0.0819, 0.8316], ["H", "4f", 0.2499, 0.5472, 0.6704], ["H", "4f", 0.3968, 0.5591, 0.8265], ["B", "2e", 0.8184, 0.25, 0.1529], ["N", "2e", 0.1207, 0.25, 0.1346], ["N", "2e", 0.9082, 0.25, 0.8966]], "relaxed_in": "r²SCAN+rVV10", "starting_structure": "a measured one from the Crystallography Open Database"}, "values": {"gap_slope_with_pressure_meV_per_GPa": -187, "gap_slope_with_log_volume_eV": 1.97, "least_direct_gap_slope_with_log_volume_eV": 1.54, "hydrostatic_bulk_modulus_GPa": 10.5}, "ground_state": {"method": "r²SCAN+rVV10", "program": "dft", "energy_above_hull_meV_per_atom": 222, "band_gap_eV": 3.17, "magnetic_order": "none"}, "notes_on_the_results": {"notes": ["With 2% less and more volume (steps of 0.02 in ln V), and the shape and atoms relaxed, the pressure changes by +0.23 and −0.19 GPa, which is a bulk modulus of 10.5 GPa. Each 1% of volume changes a by 0.34%, b by 0.38% and c by 0.28%, and the angles too.", "The r²SCAN+rVV10 gap changes by −40 meV when squeezed and by +38 meV when stretched, so dE/d ln V is 1.97 eV and dE/dP is −187.0 meV per GPa.", "The least direct gap changes by −32 meV when squeezed and by +30 meV when stretched, so its dE/d ln V is 1.54 eV and its dE/dP is −146.2 meV per GPa.", "Its elastic constants didn't settle whether the structure is mechanically stable, and these results are for it with its symmetry kept.", "The remaining notes are on the crystal's structure and ground state.", "Its volume ends 9% smaller than in the measured structure from which it began. The calculation leaves out thermal and zero-point expansion."]}, "run_times": {"this_property": ["r²SCAN+rVV10 relaxation in a fixed cell, 9 runs (60 atoms, 80 k-points): from 15 s (1 step) to 62 s (7 steps) on 16 vCPUs (Intel Xeon), summing to 5.2 min.", "r²SCAN+rVV10 single point with band energies, 3 runs (60 atoms, bands at 36 k-points): from 13 s to 18 s (both of those: 24 k-points) on 16 vCPUs (Intel Xeon), summing to 47 s.", "Together these used 96 vCPU-minutes."]}}